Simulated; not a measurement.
{"formula": "C36H30N4", "space_group": "P-1", "property": "electric field gradients and quadrupole couplings", "method": {"name": "r²SCAN+rVV10", "program": "dft", "known_error": "In our tests on 74 crystals, 83 quadrupole couplings of various elements lay typically 10% from the measured ones, and within 25% four times in five, though small ones can be far off."}, "notes": ["The gradients are for atoms at rest. Vzz is the tensor's principal value of largest size. A coupling is the size of eQVzz/h, for the isotope's tabulated quadrupole moment Q (Stone, IAEA, INDC(NDS)-0833, 2021). A site's number counts its element's sites in the structure's order.", "Our tests had no ²H, and no ¹⁴N in a molecule. Where water or a CH₃, NH₃ or NH₄ group turns, a measured coupling is an average, and can be far smaller."], "caution": "Some of these results are doubtful; see the notes after them.", "values": {"sites": {"C1": {"Vzz_1e21_V_per_m2": 0.78, "asymmetry": 0.64}, "C2": {"Vzz_1e21_V_per_m2": 2.9, "asymmetry": 0.45}, "C3": {"Vzz_1e21_V_per_m2": 3.41, "asymmetry": 0.23}, "C4": {"Vzz_1e21_V_per_m2": 2.95, "asymmetry": 0.44}, "C5": {"Vzz_1e21_V_per_m2": -3.21, "asymmetry": 0.08}, "C6": {"Vzz_1e21_V_per_m2": 1.29, "asymmetry": 0.22}, "C7": {"Vzz_1e21_V_per_m2": 0.5, "asymmetry": 0.23}, "C8": {"Vzz_1e21_V_per_m2": 0.34, "asymmetry": 0.86}, "C9": {"Vzz_1e21_V_per_m2": -3.11, "asymmetry": 0.09}, "C10": {"Vzz_1e21_V_per_m2": 3.21, "asymmetry": 0.1}, "C11": {"Vzz_1e21_V_per_m2": 3.22, "asymmetry": 0.08}, "C12": {"Vzz_1e21_V_per_m2": 0.89, "asymmetry": 0.47}, "C13": {"Vzz_1e21_V_per_m2": 2.72, "asymmetry": 0.19}, "C14": {"Vzz_1e21_V_per_m2": 2.84, "asymmetry": 0.16}, "C15": {"Vzz_1e21_V_per_m2": 2.95, "asymmetry": 0.32}, "C16": {"Vzz_1e21_V_per_m2": 2.88, "asymmetry": 0.09}, "C17": {"Vzz_1e21_V_per_m2": 2.66, "asymmetry": 0.03}, "C18": {"Vzz_1e21_V_per_m2": 3.05, "asymmetry": 0.28}, "H1": {"Vzz_1e21_V_per_m2": 2.77, "asymmetry": 0.03, "isotope": "2H", "quadrupole_coupling_size_MHz": 0.191, "highest_NQR_line_MHz": 0.145}, "H2": {"Vzz_1e21_V_per_m2": 2.85, "asymmetry": 0.08, "isotope": "2H", "quadrupole_coupling_size_MHz": 0.197, "highest_NQR_line_MHz": 0.152}, "H3": {"Vzz_1e21_V_per_m2": 2.75, "asymmetry": 0.03, "isotope": "2H", "quadrupole_coupling_size_MHz": 0.19, "highest_NQR_line_MHz": 0.144}, "H4": {"Vzz_1e21_V_per_m2": 2.8, "asymmetry": 0.02, "isotope": "2H", "quadrupole_coupling_size_MHz": 0.194, "highest_NQR_line_MHz": 0.146}, "H5": {"Vzz_1e21_V_per_m2": 2.82, "asymmetry": 0.08, "isotope": "2H", "quadrupole_coupling_size_MHz": 0.195, "highest_NQR_line_MHz": 0.15}, "H6": {"Vzz_1e21_V_per_m2": 2.81, "asymmetry": 0.02, "isotope": "2H", "quadrupole_coupling_size_MHz": 0.194, "highest_NQR_line_MHz": 0.146}, "H7": {"Vzz_1e21_V_per_m2": 2.79, "asymmetry": 0.03, "isotope": "2H", "quadrupole_coupling_size_MHz": 0.193, "highest_NQR_line_MHz": 0.146}, "H8": {"Vzz_1e21_V_per_m2": 2.76, "asymmetry": 0.08, "isotope": "2H", "quadrupole_coupling_size_MHz": 0.191, "highest_NQR_line_MHz": 0.147}, "H9": {"Vzz_1e21_V_per_m2": 2.74, "asymmetry": 0.03, "isotope": "2H", "quadrupole_coupling_size_MHz": 0.189, "highest_NQR_line_MHz": 0.143}, "H10": {"Vzz_1e21_V_per_m2": 2.8, "asymmetry": 0.04, "isotope": "2H", "quadrupole_coupling_size_MHz": 0.193, "highest_NQR_line_MHz": 0.147}, "H11": {"Vzz_1e21_V_per_m2": 2.89, "asymmetry": 0.05, "isotope": "2H", "quadrupole_coupling_size_MHz": 0.2, "highest_NQR_line_MHz": 0.153}, "H12": {"Vzz_1e21_V_per_m2": 2.82, "asymmetry": 0.01, "isotope": "2H", "quadrupole_coupling_size_MHz": 0.195, "highest_NQR_line_MHz": 0.147}, "H13": {"Vzz_1e21_V_per_m2": 2.88, "asymmetry": 0.07, "isotope": "2H", "quadrupole_coupling_size_MHz": 0.199, "highest_NQR_line_MHz": 0.153}, "H14": {"Vzz_1e21_V_per_m2": 2.79, "asymmetry": 0.03, "isotope": "2H", "quadrupole_coupling_size_MHz": 0.193, "highest_NQR_line_MHz": 0.146}, "H15": {"Vzz_1e21_V_per_m2": 2.81, "asymmetry": 0.06, "isotope": "2H", "quadrupole_coupling_size_MHz": 0.194, "highest_NQR_line_MHz": 0.149}, "N1": {"Vzz_1e21_V_per_m2": -8.23, "asymmetry": 0.25, "Vzz_axis": "towards a neighbouring C", "isotope": "14N", "quadrupole_coupling_size_MHz": 4.07, "highest_NQR_line_MHz": 3.31}, "N2": {"Vzz_1e21_V_per_m2": -8.45, "asymmetry": 0.21, "Vzz_axis": "towards a neighbouring C", "isotope": "14N", "quadrupole_coupling_size_MHz": 4.18, "highest_NQR_line_MHz": 3.35}}}, "structure": {"cell": {"a": 6.779, "b": 9.393, "c": 10.614, "alpha": 96.45, "beta": 97.2, "gamma": 94.26}, "sites": [["C", "2i", -0.0071, 0.2006, 0.0557], ["C", "2i", 0.0216, 0.4406, 0.616], ["C", "2i", 0.071, 0.6445, 0.4994], ["C", "2i", 0.0901, 0.5798, 0.6157], ["C", "2i", 0.123, 0.8535, 0.3846], ["C", "2i", 0.1416, 0.7875, 0.4984], ["C", "2i", 0.2101, 0.2617, 0.0575], ["C", "2i", 0.2164, 0.3594, 0.9521], ["C", "2i", 0.2376, 0.8746, 0.6096], ["C", "2i", 0.2901, 0.3395, 0.1899], ["C", "2i", 0.2989, 0.2606, 0.2945], ["C", "2i", 0.3403, 0.138, 0.0275], ["C", "2i", 0.3592, 0.4846, 0.2117], ["C", "2i", 0.3804, 0.3219, 0.4179], ["C", "2i", 0.3937, 0.241, 0.5243], ["C", "2i", 0.4444, 0.5511, 0.3337], ["C", "2i", 0.4564, 0.4686, 0.4382], ["C", "2i", 0.4772, 0.3017, 0.6438], ["H", "2i", 0.0205, 0.874, 0.8734], ["H", "2i", 0.0367, 0.3921, 0.7041], ["H", "2i", 0.0638, 0.857, 0.0385], ["H", "2i", 0.1023, 0.7126, 0.9247], ["H", "2i", 0.1613, 0.6436, 0.7033], ["H", "2i", 0.1186, 0.4463, 0.9625], ["H", "2i", 0.1666, 0.294, 0.8604], ["H", "2i", 0.2444, 0.1477, 0.2803], ["H", "2i", 0.2878, 0.0813, 0.9323], ["H", "2i", 0.3377, 0.0608, 0.0968], ["H", "2i", 0.3364, 0.1286, 0.5083], ["H", "2i", 0.3672, 0.4074, 0.9492], ["H", "2i", 0.3498, 0.5501, 0.1337], ["H", "2i", 0.496, 0.1796, 0.0295], ["H", "2i", 0.486, 0.2373, 0.7228], ["N", "2i", 0.1083, 0.9081, 0.2916], ["N", "2i", 0.3193, 0.9474, 0.6992]], "relaxed_in": "r²SCAN+rVV10", "starting_structure": "a measured one from the Crystallography Open Database"}, "ground_state": {"method": "r²SCAN+rVV10", "program": "dft", "energy_above_hull_meV_per_atom": 197, "magnetic_order": "none"}, "notes_on_the_results": {"notes": ["By Löwdin's projections, N1's p orbital along the axis of Vzz holds 1.49 electrons, and the two across it 1.09 each on average; N2's p orbital along the axis of Vzz holds 1.49 electrons, and the two across it 1.08 each on average. These counts move charge from anions to cations, so they compare only between sites with like neighbours, and to about 0.03 electron. In our tests such counts followed large changes of a gradient, but not always those of about 10%.", "Where the asymmetry is near 1, Vzz's sign and axis say little.", "The remaining notes are on the crystal's structure and ground state.", "Its volume ends 8% smaller than in the measured structure from which it began. The calculation leaves out thermal and zero-point expansion.", "In our tests on crystals of molecules, so narrow a gap in r²SCAN+rVV10 was typically 25 to 40% narrower than HSE06's, which may itself be too narrow."]}, "run_times": {"this_property": ["r²SCAN+rVV10 single point with electric field gradients (70 atoms, 60 k-points): 26 s on 16 vCPUs (AMD EPYC).", "r²SCAN+rVV10 single point (70 atoms, 60 k-points): 45 s on 16 vCPUs (AMD EPYC).", "Together these used 19 vCPU-minutes."]}}